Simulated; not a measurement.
{"formula": "Na3NiCr2S6", "space_group": "C2/m", "property": "refractive index and optical absorption", "method": {"name": "r²SCAN by independent particles, moved to HSE06's gap, without excitons, local fields, phonons or spin–orbit coupling", "program": "dft", "known_error": "We have no test on magnets, and in our tests on 54 other crystals with direct gaps over 1.2 eV, it missed the refractive index measured below the gap by 3% on average."}, "notes": ["HSE06 can open a false gap in a magnetic chalcogenide, pnictide or intermetallic compound of V, Cr, Fe, Co or Ni that is really a metal, or make a real gap far too wide: in one of our tests three times the measured one.", "The onsets share the error of HSE06's gap. In our tests on 44 magnetic insulators of 3d metals, HSE06 missed the measured gap, mostly an edge of absorption, by 0.7 eV on average, and was usually too wide.", "The remaining notes are on the crystal's structure and ground state.", "r²SCAN's large moments can open a gap in a chalcogenide or pnictide of Fe, Co or Ni that is really a metal, as FeSe is, though a real gap may also be over twice as wide.", "r²SCAN can choose the wrong magnetic order, or give one to a crystal that really has none."], "caution": "Some of these results are doubtful; see the notes after them.", "structure": {"cell": {"a": 6.085, "b": 10.705, "c": 6.745, "beta": 107.19}, "sites": [["Na", "2a", 0, 0, 0], ["Na", "4g", 0, 0.3336, 0], ["Ni", "2d", 0, 0.5, 0.5], ["Cr", "4h", 0, 0.1694, 0.5], ["S", "4i", 0.2426, 0, 0.688], ["S", "8j", 0.2342, 0.3345, 0.7025]], "relaxed_in": "r²SCAN", "starting_structure": "a calculated one from the Alexandria database"}, "values": {"refractive_index_at_long_wavelengths": 2.93, "electronic_permittivity": 8.59, "refractive_index_at_589_nm": 3.03, "refractive_index_at_589_nm_by_polarisation": {"along b": 2.64, "at 6° from c": 2.9, "nearly perpendicular to the bc plane": 3.51}, "birefringence_at_long_wavelengths": 0.521, "birefringence_at_589_nm": 0.87, "abbe_number": null, "onset_of_direct_absorption_at_1_per_μm_eV": 0.9, "onset_above_band_gap_eV": 0.06, "onset_of_direct_absorption_at_10_per_μm_eV": 1.71, "direct_absorption_at_589_nm_per_μm": 11, "efficiency_of_an_ideal_solar_cell_0.5_μm_thick_by_direct_absorption_percent": 25.7}, "ground_state": {"method": "r²SCAN", "program": "dft", "energy_above_hull_meV_per_atom": 28, "magnetic_order": "antiferromagnetic"}, "notes_on_the_results": {"notes": ["Every transition is moved up by 0.51 eV, which makes the least direct gap 0.84 eV, as in HSE06. That is also its band gap.", "The transition across r²SCAN's least direct gap is forbidden or nearly so: its Kane energy 2|p|²/m is under 0.01 eV. The first transition at that point whose mean Kane energy is 1 eV or more lies 2.24 eV higher.", "The polarisations' onsets lie close together: their spread, from where one reaches 1 per μm to where all do, is 0.07 eV.", "Up to 8 eV, the mean ε₂, smoothed by 0.1 eV, has peaks of 3.9 at 1.8 eV, 7.2 at 3.3 eV, 7.1 at 3.8 eV and 6.9 at 4.7 eV.", "Light of 589 nm lies above the direct gap, so the index there is the real part of a complex one, which we haven't tested and which can change fast with the wavelength. The mean index rises by 0.1007 from 656 to 486 nm, for an Abbe number of 20.2, which doesn't count, since the crystal absorbs at or near those wavelengths.", "Sunlight (AM1.5G) offers 52.6 mA/cm² above the band gap of 0.84 eV, of which a film 500 nm thick on a mirror, with no reflection at its front, absorbs 50.5. With only the radiative loss of a perfect absorber with that gap, a film's efficiency would be 25.7%. That is as uncertain as the absorption near the edge.", "The shift exceeds the gap that it corrects, so the strength of the absorption near the edge is uncertain. Where that absorption is strong, the index is uncertain too, even at long wavelengths. In a magnet one shift for all transitions is crude, and those within an ion's own shell, which colour many such crystals, are missing."]}, "run_times": {"this_property": ["HSE06 single point with band energies, 3 runs (24 atoms, 24 k-points, bands at 5 k-points, spin-polarised): 98 s to 2.3 min each on 16 vCPUs (Intel Xeon), summing to 6.1 min.", "PBEsol+U single point, 6 runs (24 atoms, 9 k-points, spin-polarised): 9 to 14 s each on 4 vCPUs (Intel Xeon), summing to 68 s.", "PBEsol+U search for the lowest filling of the orbitals (24 atoms, 9 k-points, spin-polarised, light settings): 30 s on 4 vCPUs (Intel Xeon).", "r²SCAN single point with independent-particle optics (24 atoms, 256 k-points, 223 bands, k·p interpolation between the k-points, spin-polarised): 4.6 min on 16 vCPUs (Intel Xeon).", "r²SCAN single point with independent-particle optics (24 atoms, 256 k-points, 1 k-point for the optics, 59 empty bands, spin-polarised): 3.3 min on 16 vCPUs (Intel Xeon).", "Together these used 3.8 vCPU-hours."]}}